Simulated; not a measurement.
{"formula": "Ag2TeSeS2", "space_group": "Cc", "property": "Pockels effect", "method": {"name": "r²SCAN perturbation theory for χ⁽²⁾, the Raman tensors and the Born charges, and r²SCAN+rVV10 finite displacements for the vibrations at Γ, in a clamped cell at 0 K and at low optical frequency", "program": "The DFT code, with our own scripts for combining those by Veithen, Gonze and Ghosez's formula", "known_error": "In our tests on three crystals whose gaps in r²SCAN are under 1.5 eV, CdSe's r was 0.9 times the measured one, GaAs's 1.4 times, and CuCl's had the wrong sign."}, "notes": ["r is in Voigt's notation, with x along a, y along b and z normal to both. Symmetry gives the entries that aren't listed, and all change sign in the inverted crystal.", "Each largest value is over all polarisations of the light and directions of the field. The field's sense, which isn't given, is the one that makes r positive, and its parts' signs follow that.", "A field E changes the refractive index n by −n³rE/2.", "The electrons' and the ions' parts are given for the six largest entries only.", "The values leave out spin–orbit coupling.", "The remaining notes are on the crystal's structure and ground state.", "r²SCAN+rVV10 puts Cu's and Ag's filled d levels too high, so such a compound's gap is typically 0.6 to 1.1 eV too narrow, and can close."], "structure": {"cell": {"a": 6.914, "b": 11.698, "c": 7.615, "beta": 113.77}, "sites": [["Ag", "4a", 0, 0.0663, 0], ["Ag", "4a", 0.0066, 0.2803, 0.4953], ["Te", "4a", 0.0223, 0.4003, 0.9991], ["Se", "4a", 0.2694, 0.116, 0.6681], ["S", "4a", 0.2272, 0.2358, 0.1386], ["S", "4a", 0.2601, 0.4576, 0.698]], "relaxed_in": "r²SCAN+rVV10", "starting_structure": "a calculated one from the Open Quantum Materials Database"}, "values": {"largest_r_pm_per_V": 15.9, "largest_n3r_pm_per_V": 435, "largest_n3r_over_the_permittivity_along_the_field_pm_per_V": 33.3, "of_the_largest_r": {"light_polarised": "along c", "field": "along c", "electrons_part_pm_per_V": 6.46, "ions_part_pm_per_V": 9.46, "clamped_permittivity_along_the_field": 13.3, "vibrations_that_give_most": [{"frequency_cm-1": 167, "part_pm_per_V": 3.32, "kinetic_energy": "50% on Se, 27% on Ag and 14% on S"}, {"frequency_cm-1": 35, "part_pm_per_V": 1.97, "kinetic_energy": "80% on Ag"}, {"frequency_cm-1": 154, "part_pm_per_V": 1.15, "kinetic_energy": "73% on S, 11% on Ag and 11% on Se"}]}, "of_the_largest_n3r_over_the_permittivity": {"light_polarised": "at θ = 29° from z and φ = 180° from x", "field": "at θ = 14° from z and φ = 180° from x", "refractive_index": 3.019, "r_pm_per_V": 15.6, "electrons_part_pm_per_V": 6.26, "ions_part_pm_per_V": 9.32, "clamped_permittivity_along_the_field": 12.9, "vibrations_that_give_most": [{"frequency_cm-1": 167, "part_pm_per_V": 3.16, "kinetic_energy": "50% on Se, 27% on Ag and 14% on S"}, {"frequency_cm-1": 35, "part_pm_per_V": 2.26, "kinetic_energy": "80% on Ag"}]}, "r_pm_per_V": {"r33": 12.6, "r23": 5.48, "r42": 5.33, "r31": -4.8, "r53": -4.56, "r13": 4.23, "r51": 3.36, "r21": -1.35, "r62": -0.67, "r11": 0.65}, "electrons_parts_pm_per_V": {"r33": 3.12, "r23": 1.53, "r42": 1.75, "r31": -3.76, "r53": -3.3, "r13": 1.37}, "ions_parts_pm_per_V": {"r33": 9.45, "r23": 3.95, "r42": 3.58, "r31": -1.05, "r53": -1.25, "r13": 2.86}, "refractive_indices_for_light_polarised": {"at θ = 4° from z and φ = 180° from x": 2.984, "at θ = 86° from z and φ = 0° from x": 3.191, "along b": 3.192}}, "ground_state": {"method": "r²SCAN+rVV10", "program": "dft", "energy_above_hull_meV_per_atom": 4, "magnetic_order": "none"}, "notes_on_the_results": {"notes": ["The electrons' response keeps r²SCAN's own gap, which is about 1.3 eV on its k-mesh, though a mesh can miss the band edges. The cell is clamped, as above its acoustic resonances, so the part that a piezoelectric strain adds is left out.", "The product n³r is largest for about the same light and field as r."]}, "run_times": {"this_property": ["r²SCAN DFPT Raman tensors and χ⁽²⁾ with their ground state (12 atoms, 48 k-points, 180-point k-mesh for the density and further k-points of its own for the field's response): 12 min on 16 vCPUs (Intel Xeon).", "r²SCAN+rVV10 finite-difference Γ-point phonons with their ground state (12 atoms, 100 k-points): 6.9 min on 16 vCPUs (Intel Xeon).", "r²SCAN DFPT permittivity and Born charges with their ground state (12 atoms, 100 k-points, further k-points of its own for the field's response): 94 s on 16 vCPUs (AMD EPYC).", "Together these used 5.5 vCPU-hours."]}}